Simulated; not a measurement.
{"formula": "Fe3Al", "space_group": "Fm-3m", "property": "a calculation that gave no result", "of": "the elastic constants, and the bulk, shear and Young's moduli, in a hybrid", "method": {"name": "small strains in a hybrid, starting from the crystal as relaxed in PBE0", "program": "dft", "in_general": "The crystal is strained slightly along each independent direction, in the hybrid that relaxed it and its own magnetic order. Each cell's atoms are relaxed on a coarse k-mesh, and r²SCAN's change of stress on a fine one corrects for that, except in a magnetic or correlated insulator, or where a strain nearly closes r²SCAN's gap. The moduli are Hill's means at 0 K. The DFT code relaxes the crystal and each strained cell's atoms, and gives the stresses. Our own scripts combine them and fit the constants."}, "notes": ["Its times may leave out other runs that it had begun."], "structure": {"cell": {"a": 5.908}, "sites": [["Fe", "4a", 0, 0, 0], ["Fe", "8c", 0.25, 0.25, 0.25], ["Al", "4b", 0.5, 0.5, 0.5]], "relaxed_in": "PBE0", "starting_structure": "a calculated one from the Materials Project"}, "notes_on_the_results": {"notes": ["The electrons did not reach self-consistency."]}, "run_times": {"this_calculation": ["r²SCAN relaxation in a fixed cell for the elastic constants, 3 runs (4 atoms, 18×18×18 k-mesh, spin-polarised): from 23 s (1 step) to 2.3 min (3 steps) on 16 vCPUs, summing to 3.9 min.", "PBE0 relaxation in a fixed cell for the elastic constants (4 atoms, 432 k-points, spin-polarised, 1 step): 28 s on 16 vCPUs (AMD EPYC).", "PBE0 relaxation in a fixed cell for the elastic constants, with its SCF unconverged, 2 runs (4 atoms, 432 k-points, spin-polarised): 45 s each on 16 vCPUs.", "Together these used 94 vCPU-minutes."]}}